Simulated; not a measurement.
{"material": "MgS₀.₉₃₇₅Se₀.₀₆₂₅/Al₀.₄₃₇₅Ga₀.₅₆₂₅As on Ge(110)", "family": "junctions between semiconductors of different families", "design": {"substrate": "Ge", "face": "110", "first": "MgS0.9375Se0.0625", "second": "Al0.4375Ga0.5625As"}, "junction": "MgS₀.₉₃₇₅Se₀.₀₆₂₅/Al₀.₄₃₇₅Ga₀.₅₆₂₅As on Ge(110)", "substrate": "Ge", "face": "110", "method": "VASP. Each layer is strained to the substrate's lattice and relaxed in r²SCAN+rVV10. Its band edges are HSE06's, plus the shift that spin–orbit coupling gives the valence edge in r²SCAN. A superlattice of the two, relaxed in r²SCAN, lines them up. An alloy's conduction edge is the centre of its lowest unfolded valley. Its valence edge comes from the centre of its cell's three top levels, split again by the standard three-band formula, with its parents' calculated splitting under this strain and the cell's own strength of spin–orbit coupling.", "check_against_measurements": {"summary": "Against 14 measured junctions between families, the barrier for holes missed by 0.38 eV on average and by up to 0.75. Ten have germanium or its tin alloy as one side, six of them from one laboratory, and all ten steps came out too large in size. Only two join a III–V to a II–VI, and both came out about 0.2 eV too small. The other two, with silicon and copper chloride, came out 0.6 eV too small, and silicon-rich layers were left out of these rules after that was seen. Ten were measured on (001), where the offset depends on the interface's make-up, and all were calculated on (110). Barriers for electrons missed by 0.34 on average, their changes were no better than predicting none, and the gaps weren't scored.", "properties": {"barrier for holes": {"bar": "missed, with values 0.38 eV off on average against a bar of 0.34, though its error in a change is 0.17 where predicting no change has 0.49", "least_change_taken_as_resolved": "0.65 eV"}}, "failed": {"barrier for electrons": "an error in a change of 0.34 eV, against a bar of 0.17 and 0.33 for predicting no change"}}, "limits": "The atoms are at rest and the interfaces abrupt. Each layer is taken as coherent and uniform, whether or not it could be grown so. This method's gaps are mostly too small, by up to about 0.3 eV in cubic III–V compounds, 0.5 in cubic II–VI ones and 0.9 in ZnO, so it can close a narrow gap that is really open. Real interfaces between families mix and dope each other, which is left out. Against the centre of the top levels in cells of 256 atoms, in r²SCAN without spin–orbit coupling, an alloy's valence edge was mostly within 0.04 eV, but up to 0.12 too low in alloys of very unlike anions, whose highest, partly localised level lay up to 0.18 above it. The small cell also mixes the valleys, so the conduction edge can lie 0.3 eV above the cell's lowest level, and is then uncertain by about 0.1.", "definition": "A barrier is the step in energy that a carrier meets in passing from the first layer into the second, as the mean of the superlattice's two interfaces. For electrons it is the second layer's conduction edge less the first's, and for holes the first layer's valence edge less the second's.", "barriers_eV": {"HSE06": {"electrons": -0.014, "holes": -2.355}, "HSE06 with spin–orbit coupling": {"electrons": -0.014, "holes": -2.405}}, "alignment_as_calculated": "of type I, with both carriers in the second layer, though its smaller barrier is near enough to zero for the method's error to change the type", "first_layer": {"material": "MgS0.9375Se0.0625", "cell": "one special quasirandom structure of 32 atoms", "unstrained_a_by_Vegards_law_A": 5.665, "mean_strain_in_plane_percent": -0.26, "strain_along_growth_axis_percent": 0.29, "mean_tensile_stress_in_plane_GPa": -0.3, "mean_bond_lengths_A": {"Mg–S": 2.446, "Mg–Se": 2.533}, "band_gap_eV": {"HSE06": 4.394, "HSE06 with spin–orbit coupling": 4.342}, "HSE06_valleys_above_conduction_edge_eV": {"Γ": [0.0], "X": [0.32, 0.32, 0.31], "Δ": [0.52, 0.52, 0.51], "L": [1.73, 1.73, 1.7, 1.7]}, "splitting_of_top_two_valence_bands_from_its_parents_under_this_strain_eV": 0.019, "small_cells_own_highest_level_above_the_valence_edge_eV": 0.011, "structure_before_relaxing": {"cell_A": [[7.99, 0.0, 0.0], [0.0, 11.3, 0.0], [0.0, 0.0, 8.024]], "symbols": ["Mg", "S", "Mg", "S", "Mg", "S", "Mg", "S", "Mg", "S", "Mg", "S", "Mg", "S", "Mg", "S", "Mg", "S", "Mg", "S", "Mg", "S", "Mg", "S", "Mg", "S", "Mg", "S", "Mg", "S", "Mg", "Se"], "positions_A": [[0.0, 0.0, 1.003], [0.0, 1.412, 3.009], [1.998, 2.825, 3.009], [1.998, 4.238, 1.003], [0.0, 0.0, 5.015], [0.0, 1.412, 7.021], [1.998, 2.825, 7.021], [1.998, 4.238, 5.015], [0.0, 5.65, 1.003], [0.0, 7.062, 3.009], [1.998, 8.475, 3.009], [1.998, 9.888, 1.003], [0.0, 5.65, 5.015], [0.0, 7.062, 7.021], [1.998, 8.475, 7.021], [1.998, 9.888, 5.015], [3.995, 0.0, 1.003], [3.995, 1.412, 3.009], [5.993, 2.825, 3.009], [5.993, 4.238, 1.003], [3.995, 0.0, 5.015], [3.995, 1.412, 7.021], [5.993, 2.825, 7.021], [5.993, 4.238, 5.015], [3.995, 5.65, 1.003], [3.995, 7.062, 3.009], [5.993, 8.475, 3.009], [5.993, 9.888, 1.003], [3.995, 5.65, 5.015], [3.995, 7.062, 7.021], [5.993, 8.475, 7.021], [5.993, 9.888, 5.015]]}, "structure_after_relaxing": {"cell_A": [[7.99, 0.0, 0.0], [0.0, 11.3, 0.0], [0.0, 0.0, 8.035]], "symbols": ["Mg", "S", "Mg", "S", "Mg", "S", "Mg", "S", "Mg", "S", "Mg", "S", "Mg", "S", "Mg", "S", "Mg", "S", "Mg", "S", "Mg", "S", "Mg", "S", "Mg", "S", "Mg", "S", "Mg", "S", "Mg", "Se"], "positions_A": [[-0.0, 0.025, 1.004], [0.012, 1.417, 3.021], [1.998, 2.843, 3.022], [1.998, 4.222, 1.012], [0.056, 0.033, 5.043], [0.006, 1.441, 7.038], [1.998, 2.854, 7.029], [1.999, 4.256, 5.019], [0.002, 5.617, 1.005], [0.017, 7.053, 2.981], [1.997, 8.499, 2.99], [1.997, 9.905, 0.993], [0.001, 5.676, 4.999], [0.011, 7.026, 7.045], [1.997, 8.455, 7.054], [1.997, 9.859, 5.035], [3.995, 0.024, 1.005], [3.982, 1.417, 3.022], [5.992, 2.811, 3.033], [5.993, 4.211, 1.012], [3.938, 0.033, 5.045], [3.989, 1.44, 7.04], [5.992, 2.851, 7.005], [5.994, 4.259, 5.007], [3.993, 5.618, 1.005], [3.978, 7.054, 2.98], [5.993, 8.426, 2.935], [5.993, 9.904, 1.0], [3.996, 5.677, 4.998], [3.984, 7.027, 7.045], [5.993, 8.409, 7.11], [5.992, 9.857, 5.029]]}}, "second_layer": {"material": "Al0.4375Ga0.5625As", "cell": "one special quasirandom structure of 32 atoms", "unstrained_a_by_Vegards_law_A": 5.657, "mean_strain_in_plane_percent": -0.12, "strain_along_growth_axis_percent": 0.05, "mean_tensile_stress_in_plane_GPa": -0.3, "mean_bond_lengths_A": {"Al–As": 2.448, "Ga–As": 2.448}, "band_gap_eV": {"HSE06": 2.024, "HSE06 with spin–orbit coupling": 1.923}, "HSE06_valleys_above_conduction_edge_eV": {"Γ": [0.0], "X": [0.03, 0.03, 0.01], "Δ": [0.09, 0.09, 0.07], "L": [0.17, 0.17, 0.17, 0.17]}, "splitting_of_top_two_valence_bands_from_its_parents_under_this_strain_eV": 0.01, "small_cells_own_highest_level_above_the_valence_edge_eV": -0.002, "structure_before_relaxing": {"cell_A": [[7.99, 0.0, 0.0], [0.0, 11.3, 0.0], [0.0, 0.0, 8.006]], "symbols": ["Al", "As", "Al", "As", "Ga", "As", "Ga", "As", "Al", "As", "Al", "As", "Ga", "As", "Al", "As", "Al", "As", "Ga", "As", "Ga", "As", "Ga", "As", "Ga", "As", "Al", "As", "Ga", "As", "Ga", "As"], "positions_A": [[0.0, 0.0, 1.001], [0.0, 1.412, 3.002], [1.998, 2.825, 3.002], [1.998, 4.238, 1.001], [0.0, 0.0, 5.004], [0.0, 1.412, 7.005], [1.998, 2.825, 7.005], [1.998, 4.238, 5.004], [0.0, 5.65, 1.001], [0.0, 7.062, 3.002], [1.998, 8.475, 3.002], [1.998, 9.888, 1.001], [0.0, 5.65, 5.004], [0.0, 7.062, 7.005], [1.998, 8.475, 7.005], [1.998, 9.888, 5.004], [3.995, 0.0, 1.001], [3.995, 1.412, 3.002], [5.993, 2.825, 3.002], [5.993, 4.238, 1.001], [3.995, 0.0, 5.004], [3.995, 1.412, 7.005], [5.993, 2.825, 7.005], [5.993, 4.238, 5.004], [3.995, 5.65, 1.001], [3.995, 7.062, 3.002], [5.993, 8.475, 3.002], [5.993, 9.888, 1.001], [3.995, 5.65, 5.004], [3.995, 7.062, 7.005], [5.993, 8.475, 7.005], [5.993, 9.888, 5.004]]}, "structure_after_relaxing": {"cell_A": [[7.99, 0.0, 0.0], [0.0, 11.3, 0.0], [0.0, 0.0, 8.004]], "symbols": ["Al", "As", "Al", "As", "Ga", "As", "Ga", "As", "Al", "As", "Al", "As", "Ga", "As", "Al", "As", "Al", "As", "Ga", "As", "Ga", "As", "Ga", "As", "Ga", "As", "Al", "As", "Ga", "As", "Ga", "As"], "positions_A": [[-0.002, -0.001, 1.0], [0.001, 1.414, 3.0], [1.999, 2.826, 3.004], [1.996, 4.236, 1.001], [-0.002, 0.004, 5.004], [-0.0, 1.414, 7.005], [1.999, 2.828, 7.0], [1.998, 4.238, 5.002], [-0.0, 5.65, 0.999], [0.001, 7.061, 3.001], [1.997, 8.475, 3.002], [1.998, 9.887, 1.001], [-0.001, 5.65, 5.004], [0.001, 7.063, 7.004], [1.996, 8.479, 7.003], [1.999, 9.888, 5.002], [3.996, -0.001, 1.0], [3.995, 1.412, 3.001], [5.991, 2.825, 3.004], [5.995, 4.235, 1.0], [3.997, 0.005, 5.004], [3.995, 1.413, 7.005], [5.991, 2.826, 7.0], [5.993, 4.237, 5.002], [3.997, 5.646, 0.999], [3.995, 7.062, 3.003], [5.994, 8.471, 3.001], [5.993, 9.886, 1.001], [3.997, 5.648, 5.004], [3.994, 7.063, 7.002], [5.992, 8.474, 7.001], [5.992, 9.886, 5.001]]}}, "superlattice_before_relaxing": {"cell_A": [[7.99, 0.0, 0.0], [0.0, 11.3, 0.0], [0.0, 0.0, 32.078]], "symbols": ["Mg", "S", "Mg", "S", "Mg", "S", "Mg", "S", "Mg", "S", "Mg", "S", "Mg", "S", "Mg", "S", "Mg", "S", "Mg", "S", "Mg", "S", "Mg", "S", "Mg", "S", "Mg", "S", "Mg", "S", "Mg", "Se", "Mg", "S", "Mg", "S", "Mg", "S", "Mg", "S", "Mg", "S", "Mg", "S", "Mg", "S", "Mg", "S", "Mg", "S", "Mg", "S", "Mg", "S", "Mg", "S", "Mg", "S", "Mg", "S", "Mg", "S", "Mg", "Se", "Al", "As", "Al", "As", "Ga", "As", "Ga", "As", "Al", "As", "Al", "As", "Ga", "As", "Al", "As", "Al", "As", "Ga", "As", "Ga", "As", "Ga", "As", "Ga", "As", "Al", "As", "Ga", "As", "Ga", "As", "Al", "As", "Al", "As", "Ga", "As", "Ga", "As", "Al", "As", "Al", "As", "Ga", "As", "Al", "As", "Al", "As", "Ga", "As", "Ga", "As", "Ga", "As", "Ga", "As", "Al", "As", "Ga", "As", "Ga", "As"], "positions_A": [[7.99, 0.025, 1.004], [0.012, 1.417, 3.021], [1.998, 2.843, 3.022], [1.998, 4.222, 1.012], [0.056, 0.033, 5.043], [0.006, 1.441, 7.038], [1.998, 2.854, 7.029], [1.999, 4.256, 5.019], [0.002, 5.617, 1.005], [0.017, 7.053, 2.981], [1.997, 8.499, 2.99], [1.997, 9.905, 0.993], [0.001, 5.676, 4.999], [0.011, 7.026, 7.045], [1.997, 8.455, 7.054], [1.997, 9.859, 5.035], [3.995, 0.024, 1.005], [3.982, 1.417, 3.022], [5.992, 2.811, 3.033], [5.993, 4.211, 1.012], [3.938, 0.033, 5.045], [3.989, 1.44, 7.04], [5.992, 2.851, 7.005], [5.994, 4.259, 5.007], [3.993, 5.618, 1.005], [3.978, 7.054, 2.98], [5.993, 8.426, 2.935], [5.993, 9.904, 1.0], [3.996, 5.677, 4.998], [3.984, 7.027, 7.045], [5.993, 8.409, 7.11], [5.992, 9.857, 5.029], [7.99, 0.025, 9.039], [0.012, 1.417, 11.056], [1.998, 2.843, 11.057], [1.998, 4.222, 9.047], [0.056, 0.033, 13.078], [0.006, 1.441, 15.073], [1.998, 2.854, 15.064], [1.999, 4.256, 13.054], [0.002, 5.617, 9.04], [0.017, 7.053, 11.016], [1.997, 8.499, 11.025], [1.997, 9.905, 9.028], [0.001, 5.676, 13.034], [0.011, 7.026, 15.08], [1.997, 8.455, 15.089], [1.997, 9.859, 13.07], [3.995, 0.024, 9.04], [3.982, 1.417, 11.057], [5.992, 2.811, 11.068], [5.993, 4.211, 9.047], [3.938, 0.033, 13.08], [3.989, 1.44, 15.075], [5.992, 2.851, 15.04], [5.994, 4.259, 13.042], [3.993, 5.618, 9.04], [3.978, 7.054, 11.015], [5.993, 8.426, 10.97], [5.993, 9.904, 9.035], [3.996, 5.677, 13.033], [3.984, 7.027, 15.08], [5.993, 8.409, 15.145], [5.992, 9.857, 13.064], [7.989, 11.299, 17.07], [0.001, 1.414, 19.07], [1.999, 2.826, 19.074], [1.996, 4.236, 17.071], [7.989, 0.004, 21.074], [7.99, 1.414, 23.075], [1.999, 2.828, 23.07], [1.998, 4.238, 21.072], [7.99, 5.65, 17.07], [0.001, 7.061, 19.071], [1.997, 8.475, 19.072], [1.998, 9.887, 17.071], [7.989, 5.65, 21.074], [0.001, 7.063, 23.074], [1.996, 8.479, 23.073], [1.999, 9.888, 21.072], [3.996, 11.299, 17.07], [3.995, 1.412, 19.071], [5.991, 2.825, 19.074], [5.995, 4.235, 17.07], [3.997, 0.005, 21.074], [3.995, 1.413, 23.075], [5.991, 2.826, 23.071], [5.993, 4.237, 21.072], [3.997, 5.646, 17.069], [3.995, 7.062, 19.073], [5.994, 8.471, 19.071], [5.993, 9.886, 17.071], [3.997, 5.648, 21.074], [3.994, 7.063, 23.072], [5.992, 8.474, 23.071], [5.992, 9.886, 21.071], [7.989, 11.299, 25.074], [0.001, 1.414, 27.074], [1.999, 2.826, 27.078], [1.996, 4.236, 25.075], [7.989, 0.004, 29.078], [7.99, 1.414, 31.079], [1.999, 2.828, 31.074], [1.998, 4.238, 29.076], [7.99, 5.65, 25.073], [0.001, 7.061, 27.075], [1.997, 8.475, 27.076], [1.998, 9.887, 25.075], [7.989, 5.65, 29.078], [0.001, 7.063, 31.078], [1.996, 8.479, 31.077], [1.999, 9.888, 29.076], [3.996, 11.299, 25.074], [3.995, 1.412, 27.075], [5.991, 2.825, 27.078], [5.995, 4.235, 25.074], [3.997, 0.005, 29.078], [3.995, 1.413, 31.079], [5.991, 2.826, 31.074], [5.993, 4.237, 29.076], [3.997, 5.646, 25.073], [3.995, 7.062, 27.077], [5.994, 8.471, 27.075], [5.993, 9.886, 25.075], [3.997, 5.648, 29.078], [3.994, 7.063, 31.076], [5.992, 8.474, 31.075], [5.992, 9.886, 29.075]]}, "superlattice_after_relaxing": {"cell_A": [[7.99, 0.0, 0.0], [0.0, 11.3, 0.0], [0.0, 0.0, 32.078]], "symbols": ["Mg", "S", "Mg", "S", "Mg", "S", "Mg", "S", "Mg", "S", "Mg", "S", "Mg", "S", "Mg", "S", "Mg", "S", "Mg", "S", "Mg", "S", "Mg", "S", "Mg", "S", "Mg", "S", "Mg", "S", "Mg", "Se", "Mg", "S", "Mg", "S", "Mg", "S", "Mg", "S", "Mg", "S", "Mg", "S", "Mg", "S", "Mg", "S", "Mg", "S", "Mg", "S", "Mg", "S", "Mg", "S", "Mg", "S", "Mg", "S", "Mg", "S", "Mg", "Se", "Al", "As", "Al", "As", "Ga", "As", "Ga", "As", "Al", "As", "Al", "As", "Ga", "As", "Al", "As", "Al", "As", "Ga", "As", "Ga", "As", "Ga", "As", "Ga", "As", "Al", "As", "Ga", "As", "Ga", "As", "Al", "As", "Al", "As", "Ga", "As", "Ga", "As", "Al", "As", "Al", "As", "Ga", "As", "Al", "As", "Al", "As", "Ga", "As", "Ga", "As", "Ga", "As", "Ga", "As", "Al", "As", "Ga", "As", "Ga", "As"], "positions_A": [[7.982, -0.103, 1.046], [0.012, 1.287, 3.055], [1.998, 2.697, 2.996], [1.998, 4.106, 0.985], [0.059, -0.096, 5.053], [0.008, 1.287, 7.059], [1.997, 2.7, 7.024], [1.998, 4.09, 5.014], [-0.0, 5.526, 1.019], [0.014, 6.887, 3.049], [1.998, 8.306, 3.014], [1.998, 9.755, 1.006], [-0.001, 5.5, 5.049], [0.013, 6.897, 7.057], [1.997, 8.33, 7.024], [1.997, 9.73, 5.013], [4.004, -0.104, 1.047], [3.983, 1.287, 3.056], [5.993, 2.672, 3.012], [5.993, 4.1, 1.004], [3.936, -0.096, 5.053], [3.987, 1.287, 7.06], [5.993, 2.687, 7.019], [5.993, 4.088, 5.016], [3.995, 5.526, 1.018], [3.981, 6.887, 3.048], [5.993, 8.253, 2.924], [5.993, 9.757, 0.986], [3.996, 5.5, 5.048], [3.982, 6.897, 7.055], [5.993, 8.279, 7.074], [5.993, 9.729, 4.995], [7.992, -0.14, 9.046], [0.008, 1.277, 11.046], [1.998, 2.69, 11.015], [1.997, 4.087, 9.025], [0.058, -0.111, 13.057], [0.009, 1.301, 15.084], [2.0, 2.756, 15.058], [1.998, 4.087, 13.011], [0.006, 5.486, 9.046], [0.014, 6.889, 11.046], [1.998, 8.324, 11.008], [1.997, 9.744, 9.02], [-0.001, 5.488, 13.056], [0.013, 6.911, 15.087], [2.007, 8.377, 15.048], [1.996, 9.727, 13.003], [3.993, -0.141, 9.046], [3.987, 1.276, 11.046], [5.992, 2.676, 11.018], [5.993, 4.088, 9.024], [3.937, -0.115, 13.056], [3.985, 1.296, 15.082], [5.989, 2.736, 15.04], [5.991, 4.087, 13.005], [3.989, 5.486, 9.043], [3.981, 6.889, 11.041], [5.992, 8.268, 10.955], [5.993, 9.746, 9.02], [3.995, 5.495, 13.057], [3.981, 6.91, 15.075], [5.982, 8.319, 15.131], [5.994, 9.724, 13.017], [7.992, 11.385, 17.079], [0.003, 1.568, 19.035], [1.997, 2.99, 19.083], [1.987, 4.345, 17.069], [7.989, 0.16, 21.053], [7.991, 1.567, 23.063], [1.999, 2.985, 23.082], [1.998, 4.393, 21.083], [7.994, 5.736, 17.098], [-0.001, 7.231, 19.038], [1.994, 8.653, 19.059], [1.998, 10.008, 17.037], [7.989, 5.81, 21.053], [0.002, 7.217, 23.064], [1.996, 8.637, 23.082], [1.999, 10.039, 21.077], [3.993, 11.386, 17.081], [3.992, 1.571, 19.036], [5.994, 2.987, 19.077], [6.005, 4.342, 17.048], [3.997, 0.162, 21.052], [3.994, 1.566, 23.062], [5.991, 2.982, 23.08], [5.993, 4.392, 21.079], [3.995, 5.697, 17.145], [3.996, 7.236, 19.052], [5.996, 8.654, 19.073], [5.992, 10.013, 17.058], [3.997, 5.808, 21.062], [3.992, 7.219, 23.067], [5.992, 8.63, 23.083], [5.991, 10.041, 21.085], [7.989, 11.454, 25.066], [0.003, 1.568, 27.067], [2.0, 2.984, 27.095], [1.995, 4.391, 25.09], [7.992, 0.171, 29.078], [7.989, 1.507, 31.112], [1.998, 2.88, 31.007], [1.998, 4.403, 29.099], [7.991, 5.807, 25.068], [0.002, 7.217, 27.07], [1.997, 8.633, 27.103], [1.998, 10.041, 25.093], [7.992, 5.828, 29.088], [0.01, 7.173, 31.116], [1.998, 8.57, 31.073], [1.998, 10.044, 29.117], [3.996, 11.454, 25.066], [3.993, 1.566, 27.069], [5.991, 2.981, 27.097], [5.996, 4.391, 25.088], [3.994, 0.171, 29.08], [3.997, 1.507, 31.113], [5.993, 2.885, 31.013], [5.993, 4.408, 29.101], [3.997, 5.802, 25.071], [3.994, 7.219, 27.074], [5.994, 8.627, 27.09], [5.993, 10.042, 25.089], [3.993, 5.827, 29.088], [3.985, 7.174, 31.116], [5.993, 8.531, 31.003], [5.993, 10.051, 29.091]]}, "run_times": ["r²SCAN+rVV10 relaxation of a strained layer in VASP, 2 runs (32 atoms): 601 to 6,194 s each on 16 vCPUs (AMD EPYC, Intel Xeon).", "r²SCAN and HSE06 levels of a strained layer in VASP, 2 runs (32 atoms): 1,101 to 1,482 s each on 16 vCPUs (AMD EPYC).", "r²SCAN levels of a strained layer, without and with spin–orbit coupling, in VASP, 2 runs (32 atoms): 638 to 642 s each on 16 vCPUs (AMD EPYC).", "r²SCAN relaxation of the superlattice in VASP (128 atoms): 2,825 s on 60 vCPUs (AMD EPYC)."]}